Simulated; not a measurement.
{"property": "core-level binding energies and their shifts (XPS)", "surface": "hydroxylated wurtzite ZnO(0001), with 5.6 bridging OH per nm²", "species": "Si2H6 (disilane), adsorbed whole. 1 of its Si is bonded to 1 O of the surface. Within the slab 4 Zn–O bonds opened.", "structure_from": "r²SCAN+rVV10 in our DFT code relaxed it, after a search with a learned potential. It's the lowest structure found in which the adsorbate stays whole, but the search also met a lower product of a reaction. In that functional it lies at -0.94 eV from the clean slab and the free adsorbate.", "series": ["Core levels after adsorption of Si2H6 on hydroxylated (0001) faces of semiconductors, changing the compound", "Core levels after adsorption of Si2H6 on hydroxylated crystalline oxides, changing the oxide"], "slab": "The slab was cut from the bulk crystal, with 4 bilayers, of which the lowest 2 are held. It has one OH for every two top Zn, at places that were sought with the learned potential PET-MAD and ranked in r²SCAN+rVV10. Its back has H on half of the O, which fills its bands. Here its cell has 18 H, 54 O, 48 Zn and 2 Si in all, on 1.08 nm², which makes 0.92 of the added species per nm². The slab is undoped, so the field of the crystal's spontaneous polarisation isn't screened by carriers.", "definition": "A binding energy is the energy that takes one electron out of that atom's core shell, with the other electrons relaxed and the nuclei held, as in the main line of an X-ray photoelectron spectrum (XPS). It counts from the clean face's vacuum level, with the substrate's own lines held where they are on the clean face, as spectra are aligned in practice. A measured spectrum counts from the sample's Fermi level, and so lies several eV lower, so it's the distances between the lines here, the substrate's included, that compare with one. A shift is this line less the other, so that a positive one is a higher binding energy. Its initial-state part is the change in the depth of the shell's Kohn–Sham level without a hole, and its final-state part is the rest, which is negative where the hole is better screened. Satellites, multiplets and vibrations are left out.", "method": "Plane-wave PAW DFT in VASP 6.6.1, in r²SCAN, HSE06 and PBEsol, all on that one structure, with a cutoff of 450 eV, real-space projectors, Gaussian smearing of 0.05 eV, the Γ point, and the Coulomb kernel cut off across the vacuum. The PAW files are H, O, Zn and Si_GW. Each energy is the difference of two self-consistent total energies, with and without the hole (ΔSCF). The hole is spherical and has no spin, and the rest of the core is frozen. The runs have no spin. The electron leaves the slab. Our own classical correction turns the thin slab, with a hole in every cell, into a thick solid with one hole. It treats the hole as a charge in a layered dielectric (after Komsa and Pasquarello, Phys. Rev. Lett. 110, 095505, 2013), whose permittivity is the slab's own answer to a field in r²SCAN. With a hole the bands' fillings are held, with few or no empty bands, so VASP's warnings of too few bands and of their order are expected. The energy is minimised until a step gains under 3 meV, or for at most 16 steps (twice, if those still gain over 30), in PBEsol from the ground state's orbitals, and then in each other functional from the last one's. That aims at the state which grows out of the ground state, though where the hole pulls an empty level down, electrons can drift into it. Charges are Bader's, from critic2, and count the hole's own. They're only a rough guide to a shift, since a hole makes its atom's basin swell, and the border between two atoms of one element moves easily. So a species' gain of Bader electrons overstates what the hole draws from the slab, most of all where its atom is bonded to the surface. A bond here is a distance within about 0.4 Å of the sum of two covalent radii.", "scale": "The calculation gives only differences, so each functional is made to match one measured line of each element, which no shift depends on: Si 2p3/2 at 107.1 eV in SiH4 gas (our estimate from the 107.3 eV that Ozaki et al., 2016 give for Si 2p, which we take for the doublet's centre); O 1s at 539.9 eV in H2O gas (as given by Ozaki et al., 2016); Zn 2p3/2 at 1021.8 eV from the Fermi level in zinc (as given by the X-Ray Data Booklet), with HSE06 made to match r²SCAN on ZnMe2 gas instead. ", "known_errors": "Our lab check was on OH, water and small molecules on oxides, half of them on TiO₂. r²SCAN missed 14 measured shifts between two lines of one element in one sample by 0.30 eV on average, or 11% of their mean size (HSE06 by 0.31 eV and PBEsol by 0.29 eV), and by 1.1 at most, and had the right sign in 14 of the 14 of 0.2 eV or more. It missed 4 distances between lines of unlike elements by 0.34 eV on average, or 0.16% (HSE06 by 0.26 eV and PBEsol by 0.53 eV), and by 0.5 at most. That met our own marks. It had no case like this one, with such a species on this sort of substrate, so these values' errors may be larger. The scale of Zn is set in a metallic crystal, and carries over to other materials less well. On such scales r²SCAN's binding energies of gases were off from measurements by -0.1 to +0.1 eV for Sn, -1.2 to -0.3 eV for Ti, -1.1 to -0.3 eV for Cr, +0.3 to +0.4 eV for Fe and +0.2 to +0.9 eV for Co (at most 0.3%), and no other element was tested. A distance between such a line and another element's has that error too, and shifts between like compounds should be surer. On the molecules by which we chose the PAW files, r²SCAN's shifts differed on average from those of all-electron PySCF, whose whole core relaxes, by 0.18 eV for Si (7%; 6 molecules; 0.11 eV in the final-state part alone), 0.03 eV for O (2%; 8 molecules; 0.05 eV in the final-state part alone) and 0.14 eV for Zn (6%; 3 molecules; 0.29 eV in the final-state part alone). In tests on a few insulators and semiconductors, a line moved by 0.03 eV on average and 0.16 at most with the holes twice as far apart, at the same coverage (21 holes, in PBEsol); by 0.03 eV on average and 0.10 at most with a thicker slab (9 holes, in PBEsol); by 0.01 eV on average and 0.08 at most with a finer k-mesh (15 holes, in PBEsol); by 0.03 eV on average and 0.13 at most with a cutoff of 600 eV and exact projectors (9 holes, in r²SCAN). Between our thin slabs of one compound, the distance of the substrate's own lines from each other varies by up to about 0.4 eV (0.7 in SrTiO₃). No shift of a surface species from a free molecule was checked against measurements, and such a one also has the error of the face's vacuum level. The lines are for this coverage, and include the field of the species in the other cells. In three PBEsol tests outside metals, a quarter of the coverage moved a line by 0.14 to 0.37 eV, or 14 to 27% of the species' change to the vacuum level. A line also depends on its structure: bonds 0.02 Å shorter moved one molecule's Hf 4f by 0.22 eV.", "substrate": {"about": "Its own lines are of a hole on one atom near the clean slab's middle, which is only 5 Å under its outermost atoms, moved by their initial-state shifts to the mean of that element's atoms there.", "doubt": "This polar slab has a field of its own, which tilted the inner levels by about 0.14 eV a bilayer in a PBEsol test of one ending. That lowers the top's lines against the substrate's own by roughly 0.2 eV, which isn't taken out, and can be most of a shift.", "binding_energy_eV": {"Zn 2p3/2": {"r²SCAN": 1024.07, "HSE06": 1024.06, "PBEsol": 1024.09}, "O 1s": {"r²SCAN": 533.28, "HSE06": 533.11, "PBEsol": 533.52}}, "standard_deviation_of_those_atoms'_levels_in_r²SCAN_eV": {"Zn": 0.13, "O": 0.07}, "electronic_permittivity_in_the_slab's_middle_in_r²SCAN": 4.5, "change_of_the_vacuum_level_from_the_clean_face's_in_r²SCAN_eV": 1.16}, "lines": [{"line": "Si 2p3/2", "atom": "Si1", "which_is": "Si in Si2H6, bonded to 3 H and Si, and to O of the surface", "atoms_like_it_with_itself": 1, "bond_lengths_ang": {"H": [1.49, 1.56, 1.64], "Si": [2.46], "surface O": [1.69]}, "height_over_the_clean_face's_outermost_heavy_atom_ang": 1.2, "binding_energy_eV": {"r²SCAN": 104.19, "HSE06": 104.3, "PBEsol": 104.1}, "shifts": [{"from": "free Si2H6's Si bonded to 3 H and Si", "eV": {"r²SCAN": -2.39, "HSE06": -2.29, "PBEsol": -2.52}, "initial-state_part_in_r²SCAN_eV": -0.69, "final-state_part_in_r²SCAN_eV": -1.7}], "in_r²SCAN": {"bader_charge_without_and_with_the_hole_e": [2.56, 1.49], "species'_gain_of_bader_electrons_with_the_hole": 0.4, "correction_for_the_hole's_images_already_included_eV": 3.15}}, {"line": "Si 2p3/2", "atom": "Si2", "which_is": "Si in Si2H6, bonded to 3 H and Si", "atoms_like_it_with_itself": 1, "bond_lengths_ang": {"H": [1.5, 1.5, 1.54], "Si": [2.46]}, "height_over_the_clean_face's_outermost_heavy_atom_ang": 1.6, "binding_energy_eV": {"r²SCAN": 103.24, "HSE06": 103.32, "PBEsol": 103.25}, "shifts": [{"from": "free Si2H6's Si bonded to 3 H and Si", "eV": {"r²SCAN": -3.34, "HSE06": -3.27, "PBEsol": -3.37}, "initial-state_part_in_r²SCAN_eV": -1.65, "final-state_part_in_r²SCAN_eV": -1.69}], "in_r²SCAN": {"bader_charge_without_and_with_the_hole_e": [1.49, 0.85], "species'_gain_of_bader_electrons_with_the_hole": 0.25, "correction_for_the_hole's_images_already_included_eV": 3.21}}, {"line": "O 1s", "atom": "O3", "which_is": "surface O bonded to H and Zn, and to Si of the species", "atoms_like_it_with_itself": 1, "bond_lengths_ang": {"H": [1.06], "Zn": [2.03], "species Si": [1.69]}, "hydrogen_bonds": ["donated to O, 1.47 Å from the H"], "height_over_the_clean_face's_outermost_heavy_atom_ang": 0.6, "binding_energy_eV": {"r²SCAN": 534.74, "HSE06": 534.68, "PBEsol": 534.77}, "shifts": [{"from": "the substrate's own line", "eV": {"r²SCAN": 1.47, "HSE06": 1.56, "PBEsol": 1.25}, "initial-state_part_in_r²SCAN_eV": 0.55, "final-state_part_in_r²SCAN_eV": 0.92}], "in_r²SCAN": {"bader_charge_without_and_with_the_hole_e": [-1.49, -0.9], "correction_for_the_hole's_images_already_included_eV": 3.08}}, {"line": "Zn 2p3/2", "atom": "Zn4", "which_is": "surface Zn bonded to 4 O", "atoms_like_it_with_itself": 3, "bond_lengths_ang": {"O": [1.96, 1.99, 2.0, 2.07]}, "height_over_the_clean_face's_outermost_heavy_atom_ang": -1.3, "binding_energy_eV": {"r²SCAN": 1024.67, "HSE06": 1024.74, "PBEsol": 1024.61}, "shifts": [{"from": "the substrate's own line", "eV": {"r²SCAN": 0.6, "HSE06": 0.68, "PBEsol": 0.52}, "initial-state_part_in_r²SCAN_eV": 0.37, "final-state_part_in_r²SCAN_eV": 0.23}], "in_r²SCAN": {"bader_charge_without_and_with_the_hole_e": [1.3, 1.86], "range_of_the_like_atoms'_initial-state_shifts_from_this_one_eV": [-0.14, 0.01], "correction_for_the_hole's_images_already_included_eV": 2.86}}, {"line": "Zn 2p3/2", "atom": "Zn5", "which_is": "surface Zn bonded to 3 O", "atoms_like_it_with_itself": 1, "bond_lengths_ang": {"O": [1.91, 1.92, 1.92]}, "height_over_the_clean_face's_outermost_heavy_atom_ang": -1.5, "binding_energy_eV": {"r²SCAN": 1024.56, "HSE06": 1024.59, "PBEsol": 1024.53}, "shifts": [{"from": "the substrate's own line", "eV": {"r²SCAN": 0.49, "HSE06": 0.53, "PBEsol": 0.44}, "initial-state_part_in_r²SCAN_eV": 0.61, "final-state_part_in_r²SCAN_eV": -0.12}], "in_r²SCAN": {"bader_charge_without_and_with_the_hole_e": [1.22, 1.8], "correction_for_the_hole's_images_already_included_eV": 2.89}}, {"line": "O 1s", "atom": "O6", "which_is": "surface O bonded to H and Zn", "atoms_like_it_with_itself": 1, "bond_lengths_ang": {"H": [0.96], "Zn": [1.94]}, "hydrogen_bonds": ["accepted from O, 1.47 Å from the H"], "height_over_the_clean_face's_outermost_heavy_atom_ang": 0.6, "binding_energy_eV": {"r²SCAN": 534.32, "HSE06": 534.23, "PBEsol": 534.37}, "shifts": [{"from": "the substrate's own line", "eV": {"r²SCAN": 1.04, "HSE06": 1.11, "PBEsol": 0.85}, "initial-state_part_in_r²SCAN_eV": -0.26, "final-state_part_in_r²SCAN_eV": 1.3}], "in_r²SCAN": {"bader_charge_without_and_with_the_hole_e": [-1.3, -0.8], "correction_for_the_hole's_images_already_included_eV": 3.08}}], "agreement_of_the_functionals": {"shifts_whose_sign_they_agree_on": 6, "shifts_whose_sign_they_disagree_on": 0, "their_mean_span": "0.19 eV, or 12% of the shifts' mean size"}, "clean_face's_top_atoms'_binding_energies_in_r²SCAN_eV": ["O bonded to H and 3 Zn, 0.0 Å deep: 534.63", "Zn bonded to 5 O, 1.1 Å deep: 1024.53", "Zn bonded to 4 O, 1.4 Å deep: 1024.38", "O bonded to 4 Zn, 1.7 Å deep: 533.29", "O bonded to 4 Zn, 2.1 Å deep: 533.06"], "structure": {"about": "In Å, with z along the outward normal. The atoms with lines are numbered, and the rest of the species and the slab's nearest atoms follow.", "cell_ang": [[11.174, 0.0, 0.0], [-5.587, 9.677, 0.0], [0.0, 0.0, 24.0]], "atoms": ["Si1 0.00 0.00 0.00", "Si2 -2.39 0.38 0.47", "O3 -0.32 -1.54 -0.60", "Zn4 -0.50 -4.85 -2.47", "Zn5 -3.22 0.12 -2.66", "O6 -2.47 -2.82 -0.61", "H -3.17 -0.54 1.36", "H -2.70 1.76 0.97", "H -3.27 0.35 -0.79", "H 0.51 0.19 1.39", "H -0.01 1.42 -0.65", "H 1.50 -0.16 -0.66", "H -3.04 -2.87 0.16", "H -1.25 -2.02 -0.45", "Zn -0.43 1.92 -2.39", "Zn 2.38 0.16 -2.28", "O -5.08 0.11 -3.04", "O -2.23 1.69 -3.17", "O -2.23 -1.45 -3.15", "Zn -3.21 -3.02 -2.39", "O -2.29 -4.56 -3.22", "O 0.54 -3.22 -2.96", "O 0.60 -6.44 -2.97", "Zn -0.34 -1.49 -2.63", "O -1.47 -6.17 -1.20", "H -1.66 3.35 -0.25", "O 0.49 0.23 -3.05", "O -1.57 3.46 -1.20", "H -1.57 -5.94 -0.27", "H 4.17 0.18 -0.18", "O 4.26 0.17 -1.13", "Zn -3.08 -6.22 -2.52", "Zn -5.09 0.13 -5.00", "O -3.23 0.14 -5.72", "Zn -2.28 -1.47 -5.12", "Zn 0.55 -6.36 -4.96"]}, "run_times": ["the ground state of a slab in VASP, in PBEsol and then r²SCAN and then HSE06, with its answer to a field (122 atoms): 1,542 s on 16 vCPUs (AMD EPYC).", "a core hole of a slab in VASP, in PBEsol and then r²SCAN and then HSE06, 6 runs (122 atoms): 1,210 to 1,747 s each on 16 vCPUs (AMD EPYC, Intel Xeon)."]}